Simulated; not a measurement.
{"step": "Si2H6* → 2 SiH3*", "covered_by": "(Cp)*, 3 in the cell, or 1.9 a nm²", "abbreviations": {"Cp": "cyclopentadienyl, C5H5"}, "face": "NiSi(111)", "about": "Part of a network of reactions for the thermal atomic layer deposition of NiSi on itself. The slab was cut from the crystal at rev-vdW-DF2's lattice (a = 5.156, b = 3.364, c = 5.600 Å), and is 8.2 Å thick, with its lowest 57% of atoms held and Ni and Si outermost. In rev-vdW-DF2 it had the lowest surface energy, by only 1 to 3%, of 39 endings of 9 low-index faces that aren't polar, each in its smallest cell, at chemical potentials midway between those of the film's equilibria with its two neighbouring solids. In rev-vdW-DF2's tests of this slab with Cl, CO and an adatom, a finer k-mesh than the energies' moved an energy of adsorption by up to 0.01 eV (0.8%), a wider cell (where the site was the same) by 0.009 eV (0.7%), and more held layers by 0.03 eV (2.3%), where the percentages are of those energies' mean size.", "method": "Plane-wave PAW DFT in our DFT code. rev-vdW-DF2 made the structures and vibrations, from starts that learned potentials proposed, and r²SCAN+rVV10, optB88-vdW and RPBE are single points on those structures. optB88-vdW is close kin to rev-vdW-DF2, so their agreement shows little. RPBE has no dispersion, so it binds large fragments too weakly, to the slab and to each other. A star marks what is adsorbed. Energies are electronic, with no zero-point energy unless they say so. PET-MAD ran with D3 dispersion. The slab is Ni56Si64, with its lowest 68 atoms held, in a cell of 1.54 nm² by 25 Å, with a dipole correction. Its k-mesh is 2×2 shifted for structures and 3×3 shifted for energies, which are extrapolated from a Gaussian smearing of 0.2 eV. Each energy had a search for lower electronic states. rev-vdW-DF2's also tested for a magnet, and the other methods have spin only where it found one. In a bond or a structure the slab's atoms are marked (s) and the layer's (l), and z is from the slab's highest atom under the layer alone. Atoms count as bonded within 1.22 times the sum of their covalent radii plus 0.1 Å, and hollows of different stacking aren't told apart. Wavenumbers are with the slab held still, so by the reduced mass the stretch of a bond to one of its atoms is too low, by up to about half where that atom is much the lighter. The layer is held still too, so the stretch of a heavy atom's bond to one of its light atoms can be several times too low. The layer's copies are spectators, and whatever the equation names is added to them. Every structure has that same count, which stay whole on the slab but are arranged anew, and its energy is taken against the layer alone, as its own search arranged it, which needn't be the lowest way. What is added can squeeze the spectators into the rest of a small cell, which can cost more than on a wide face at this coverage. Only a metal atom that is added, bare or in a complex, may bond to spectators, and not if one of its ligands is their like. Any other bond to one counts as another species, and so as another step. Whether such a layer would form, or last at a process's temperature, isn't tested here. Each reactant and product is at its lowest found, in a cell of its own with the whole layer. But Si2H6* was sought by landing the free molecule, so a lower form may lie behind a barrier. A path may pass through such a form, and the values still count from the given one.", "the_layer_alone_in_rev-vdW-DF2": {"copies_by_their_bonds": {"C to 1 Si (×3)": 3}}, "search": "The learned potential PET-MAD began 18 scans and 40 guesses with the bonds half made, tried tops in 112 further arrangements of the spectators, and refined the lowest. DFT tried 2 of its lowest paths, and a lower one may exist. Moves between sites, of the spectators too, are taken to be faster than the step.", "known_errors": ["Against 15 barriers of small molecules on Ru, Rh, Ir and NiAl, derived from measurements (three are those of functionals that match molecular beams, one of them RPBE), the mean absolute error was 0.41 eV (46% of the mean size) in rev-vdW-DF2, 0.50 (55%) in r²SCAN+rVV10, 0.35 (39%) in optB88-vdW and 0.16 (18%) in RPBE. On average rev-vdW-DF2 put the 7 from the gas 0.56 eV (77%) too low, the 5 splittings on the surface 0.29 eV (31%) too low and the 3 recombinations 0.28 eV (22%) too high. In rev-vdW-DF2, 29 differences between them of over 0.2 eV (0.87 on average) were 58% off, and 86% had the right sign. So rev-vdW-DF2 missed our pass mark (0.2 eV and 25%, with differences under 50% off and 85% right in sign). RPBE met it. Trends between faces are barely tested. No measured case had a halogen, a precursor or a large ligand, or was on Mo or a silicide.", "That check is of clean faces. Among spectators only two values were checked, water's binding among O on Ru and CO's barrier to burning among O on Rh (with 0.44 of a layer, against the measured 0.5), and the mean absolute error was 0.18 eV (20% of the mean size) in rev-vdW-DF2, 0.33 (37%) in r²SCAN+rVV10, 0.18 (21%) in optB88-vdW and 0.27 (30%) in RPBE. These are too few for a pass.", "A lower arrangement may exist. A fragment that is no step's reactant has seldom had such a start.", "Of 161 random states and tops on covered faces, a search twice as long from another seed found one lower by over 0.1 eV for 29 (18%), by 1.12 eV at most, and only a higher one for 25. It found one for 1 of the 2 that had none.", "In 14 random cases with no spin in the narrower cells, VASP's r²SCAN+rVV10 gave the saddles' heights over their two ends within 0.008 eV of this program's on average (1.0% of their mean size), and 0.04 eV at worst."], "outcome": "On the lowest proposed path DFT couldn't converge this step's saddle, so the barrier is only an estimate, which may be too high or too low. The top is no stationary point: DFT relaxed it with its reacting coordinates held where PET-MAD's path was highest, and with springs on any other bond within the adsorbate that was about to part. Its distances from the slab were held too, as a first relaxation slid away from that point or was otherwise unsound. ", "top_above_the_reactants_eV": {"clean": {"rev-vdW-DF2": 0.53, "r²SCAN+rVV10": 0.53, "optB88-vdW": 0.59, "RPBE": 0.62}}, "top_above_the_free_molecule_eV": {"clean": {"rev-vdW-DF2": 0.08, "r²SCAN+rVV10": -0.07, "optB88-vdW": 0.28, "RPBE": 1.0}}, "top_above_the_products_eV": {"clean": {"rev-vdW-DF2": 1.94, "r²SCAN+rVV10": 2.0, "optB88-vdW": 2.19, "RPBE": 2.18}}, "reaction_energy_eV": {"covered": {"rev-vdW-DF2": -1.43, "r²SCAN+rVV10": -1.6, "optB88-vdW": -1.51, "RPBE": -1.46, "range": "0.17 eV, 11% of their mean size (0.17 eV without RPBE)", "signs": "agree"}, "clean": {"rev-vdW-DF2": -1.41, "r²SCAN+rVV10": -1.47, "optB88-vdW": -1.6, "RPBE": -1.56}}, "entrance": "PET-MAD pressed the molecule through the layer onto the slab and lifted it off in several ways, and DFT relaxed only the highest point of the lowest one or two, with the height of its centre held and springs that keep its bonds from stretching far, which can raise it. A point whose layer then moved by over 0.8 Å is passed over, so the easiest way in may be lower. It lay 4.9 Å from the slab, and at -0.16 eV against the free molecule in rev-vdW-DF2. So no clear barrier over the gas was seen, but the potential may hide one further in.", "in_rev-vdW-DF2": {"apart": {"Si2H6*": "it lies clear of the slab", "SiH3*": "Si to 1 Si"}, "at_the_top": {"bonds_to_the_slab_Å": {"Si1–Si(s)": [2.65], "Si5–Ni(s)": [2.36], "Si5–Si(s)": [2.43], "H6–Ni(s)": [1.6]}, "own_bonds_Å": {"Si1–H2": 1.51, "Si1–H3": 1.52, "Si1–H4": 1.5, "Si1–Si5": 2.52, "Si5–H6": 1.69, "Si5–H7": 1.51, "Si5–H8": 1.5}, "bader_charge_e": -0.03, "bader_charges_e": {"Si1": 1.79, "H2": -0.65, "H3": -0.67, "H4": -0.64, "Si5": 1.86, "H6": -0.45, "H7": -0.63, "H8": -0.64}, "work_function_eV": {"the_layer_alone": 3.72, "with_it": 3.92}, "wavenumbers_cm-1": "35 82 106 121 223 246 286 393 443 504 608 653 718 828 866 889 1001 1075 1517 1981 1993 2065 2099 2130", "to_the_nearest_spectators_Å": ["H2–H(l) 2.06", "H6–H(l) 2.32", "Si5–H(l) 4.01"]}}, "notes": ["Si2H6* is bound differently on the clean face (Si to 2 Ni and 1 Si; H to 1 Ni (×2)), so the two faces' values are of unlike states.", "Some of the clean face's values are from a cell of another width.", "In RPBE the reactant lies above the free molecule at this structure, so barriers and rates from that state mean little there."], "doubts": ["Some of these results are doubtful; see the notes after them."], "notes_on_the_results": {"doubts": ["In rev-vdW-DF2 3 of 5 starts of Si2H6* on the clean face didn't stay as they were. The lowest of those became SiH3SiH2* + H*, 0.91 eV below the given state, which may be short-lived."]}, "run_times": ["a search for a fragment's layers with the learned potential PET-MAD (200 atoms): 3,803 s on 16 vCPUs (AMD EPYC).", "anneals by molecular dynamics, and relaxations with a learned potential, and not DFT (150 atoms): 98 s on one shared H100.", "relaxations with a learned potential, and not DFT (150 atoms): 2 s on one shared H100.", "rev-vdW-DF2 relaxation of a slab in our DFT code, 4 runs (150 atoms): 101 to 175 s each on 16 vCPUs (AMD EPYC).", "rev-vdW-DF2 single point on a slab in our DFT code, with a search for lower electronic states, 4 runs (150 to 158 atoms): 44 to 2,561 s each on 16 vCPUs (AMD EPYC, Intel Xeon).", "a search for a fragment's poses with the learned potential PET-MAD (128 atoms): 842 s on 16 vCPUs (Intel Xeon).", "a search for a step's saddles with the learned potential PET-MAD, 2 runs (128 to 158 atoms): 5,009 to 6,093 s each on 16 vCPUs (AMD EPYC).", "a search for a fragment's poses among spectators with the learned potential PET-MAD (158 atoms): 2,236 s on 16 vCPUs (AMD EPYC).", "rev-vdW-DF2 search for a saddle and its ends in our DFT code, with the learned potential PET-MAD choosing the steps, 2 runs (158 atoms): 1,160 to 4,274 s each on 16 vCPUs (AMD EPYC).", "r²SCAN+rVV10 single point on a slab in our DFT code, with a search for lower electronic states, 2 runs (150 to 158 atoms): 278 to 972 s each on 16 vCPUs (AMD EPYC, Intel Xeon).", "optB88-vdW single point on a slab in our DFT code, with a search for lower electronic states, 2 runs (150 to 158 atoms): 192 to 269 s each on 16 vCPUs (Intel Xeon).", "RPBE single point on a slab in our DFT code, with a search for lower electronic states, 2 runs (150 to 158 atoms): 86 to 289 s each on 16 vCPUs (AMD EPYC, Intel Xeon).", "rev-vdW-DF2 relaxation of a held top in our DFT code, with the learned potential PET-MAD choosing the steps (158 atoms): 231 s on 16 vCPUs (AMD EPYC).", "rev-vdW-DF2 force constants of an adsorbate by finite differences in our DFT code, 2 runs (158 atoms): 734 to 1,955 s each on 16 vCPUs (Intel Xeon)."]}